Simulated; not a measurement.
{"property": "XPS core-level shifts at a defect", "host": "4H-SiC", "formula": "SiC", "space_group": "P6_3mc", "defect": "B on a site of Si next to C on a site of Si", "symbol": "B_Si–C_Si(+1)", "charge": 1, "series": ["Core-level shifts of B in 4H-SiC", "Core-level shifts of the host's atoms around a guest on a site of Si next to C on a site of Si in 4H-SiC"], "method": "Every value is calculated by DFT, and not measured, in the plane-wave PAW program VASP 6.6.1. The cell has 160 sites, on a lattice from r²SCAN in our DFT code, with one mean-value k-point, a cutoff of 410 eV and the PAW files B_GW, C and Si_GW. The start is the lowest state of this charge in an earlier search of many sites, shapes and spins, in r²SCAN and HSE06. Its relaxation is in the meta-GGA r²SCAN, as a closed shell. That state's bonds, charges and core levels are used to choose at most three atoms, within 5.5 Å of the defect. On that structure, r²SCAN, the screened hybrid HSE06 and the GGA PBEsol give each one's binding energy as the difference of two total energies (ΔSCF), without and with a whole core hole. Its electron leaves the cell, the valence electrons relax, and the atoms and the other core electrons are held. The hole has no spin, and there is no spin–orbit coupling. Such an energy holds a constant of the PAW file, so only its shift is given, from a reference in the same supercell. Our own code aligns each cell with the perfect one by its far atoms' core levels, and takes out the potential of a charged defect's images, as Kumagai and Oba's point charges (Phys. Rev. B 89, 195205) in the crystal's calculated static permittivity. Bader charges are from critic2, with the smooth valence density summed in the whole density's basins, so they can differ from all-electron ones. The warm-ups start from neutral atoms' density, which in a charged cell draws a harmless warning from VASP's mixer (BRMIX).", "definitions": "A positive shift is to a higher binding energy. It's that between two peaks of one sample, with one Fermi level, in the limit of few defects. A defect that moves the Fermi level also moves all the peaks together, which isn't counted. A charged defect's own potential is counted, with no screening by free carriers or by a nearby defect of the other sign. The initial-state part is from the Kohn–Sham core level in the ground state, and the screening part is the rest, which is negative where the electrons screen the hole better than at the reference. The final state is the one that an SCF with a closed shell reached, and there are no satellites, widths or intensities. Few atoms lie beside a dilute defect, so a shift doesn't show that its peak could be seen. A small v is a vacancy.", "lab_check": "This method missed its lab check, whose mark was a mean miss of 25%. On 36 shifts of a host's atom with one or two known bonds changed, r²SCAN's mean miss was 0.63 eV, or 56% of the measured shifts' mean size (59% in HSE06 and 52% in PBEsol). Of the 34 that were measured at 0.3 eV or more, it gave 33 the right sign and 1 almost no shift, but it gave the smaller shift of Si–H in silicon the wrong sign. All are lines of O, C, Si, Ge or As, so no metal's line was checked, and none was measured at a lone defect in a bulk crystal. They are of the same bond at a surface, at an interface or in a film, where its strain, screening and charge differ. Our shift was too large in 13 of the 14 where our defect was charged (mostly O–H), and too small in 15 of the 22 where it was neutral. On 6 shifts between two forms of a guest, mostly in heavily doped or implanted samples, r²SCAN's mean miss was 2.55 eV (89%), with every sign right. Most of that miss is from two shifts in SiO₂ between forms of opposite charge, which it made about 2.5 times too large.", "known_error": "In our tests in r²SCAN, a cell about twice as large moved 35 shifts at 16 charged defects by a mean 0.02 eV (1.5% of their mean size) and at most 0.08, and 12 shifts at 6 neutral ones by a mean 0.04 eV (6%) and at most 0.15, at a deep defect in silicon. A cutoff of 600 eV with harder PAW files for the light elements moved 20 shifts by a mean 0.01 eV (0.7%). Like atoms' core levels in the perfect cells differ by up to 0.04 eV, and mostly by under 0.01, so a shift of under 0.1 eV means little. Searching 61 defects again, with three times the random moves, found a lower state at 7 of their 183 stable charges (4%).", "notes": ["In our test on one pair of gas molecules, the frozen core of this PAW file for B made the B 1s shift 7% larger than all-electron ΔSCF's in PySCF.", "In our tests on a few gas molecules, the frozen core of this PAW file for Si made Si 2p shifts about 10% larger than all-electron ΔSCF's in PySCF with bonds to F or Cl, and about 20% with bonds to O."], "lines": [{"line": "B 1s", "atom": "B2", "which": "the defect's own B", "neighbours_in_r²SCAN": "3 C at 1.63 Å", "Bader_charge_in_r²SCAN_e": 1.79, "against": "the line of B_Si(-1) in the same crystal", "shift_eV": {"r²SCAN": 1.15, "HSE06": 1.27, "PBEsol": 1.01}, "agreement_between_methods": "The three methods agree on the sign. They span 0.26 eV, or 23% of their mean size.", "parts_in_r²SCAN_eV": {"initial_state": 1.12, "screening": 0.03}, "alignment_and_images_included_in_r²SCAN_eV": 0.59, "reference_sites_in_r²SCAN": [{"neighbours": "4 C at 1.77 to 1.78 Å", "Bader_charge_e": 1.7}]}, {"line": "C 1s", "atom": "C1", "which": "part of the defect itself, on no site of C's own or sharing one", "neighbours_in_r²SCAN": "4 C at 1.50 to 1.86 Å", "Bader_charge_in_r²SCAN_e": 0.05, "against": "the mean line of C's sites in the perfect crystal", "shift_eV": {"r²SCAN": 3.99, "HSE06": 4.17, "PBEsol": 3.75}, "agreement_between_methods": "The three methods agree on the sign. They span 0.42 eV, or 11% of their mean size.", "parts_in_r²SCAN_eV": {"initial_state": 4.19, "screening": -0.2}, "alignment_and_images_included_in_r²SCAN_eV": 0.18, "reference_sites_in_r²SCAN": [{"share": 0.5, "neighbours": "4 Si at 1.88 to 1.90 Å", "Bader_charge_e": -2.73, "shift_from_the_mean_eV": -0.03}, {"share": 0.5, "neighbours": "4 Si at 1.89 Å", "Bader_charge_e": -2.73, "shift_from_the_mean_eV": 0.03}]}, {"line": "Si 2p", "atom": "Si17", "which": "of the Si at and around the defect, the one with the largest initial-state shift, which is on or near a site of its own, 3.1 Å from the nearest part of the defect", "neighbours_in_r²SCAN": "4 C at 1.86 to 1.95 Å", "Bader_charge_in_r²SCAN_e": 2.71, "against": "the line of Si on the same kind of site in the perfect crystal", "shift_eV": {"r²SCAN": 0.53, "HSE06": 0.62, "PBEsol": 0.48}, "shift_from_the_mean_line_of_all_its_sites_eV": {"r²SCAN": 0.51, "HSE06": 0.6, "PBEsol": 0.46}, "agreement_between_methods": "The three methods agree on the sign. They span 0.14 eV, or 26% of their mean size.", "parts_in_r²SCAN_eV": {"initial_state": 0.6, "screening": -0.07}, "alignment_and_images_included_in_r²SCAN_eV": 0.17, "reference_sites_in_r²SCAN": [{"is_this_atom's": true, "share": 0.5, "neighbours": "4 C at 1.88 to 1.89 Å", "Bader_charge_e": 2.74, "shift_from_the_mean_eV": -0.02}, {"share": 0.5, "neighbours": "4 C at 1.89 to 1.90 Å", "Bader_charge_e": 2.73, "shift_from_the_mean_eV": 0.02}]}], "structure_in_r²SCAN": {"shape": "One C lies on a 4-fold site of Si, with 4 C at 1.50 to 1.86 Å. One B lies 0.45 Å from a 4-fold site of Si, with 3 C at 1.63 Å. Those two atoms are 3.40 Å apart. The site of Si that holds C is of kind 1 of 2, which has 4 C at 1.88 to 1.89 Å in the perfect crystal. The site of Si that holds B is of kind 1 of 2, which has 4 C at 1.88 to 1.89 Å in the perfect crystal.", "largest_force_eV_per_Å": 0.02, "triplet_above_the_closed_shell_at_this_structure_and_k_point_eV": 0.7, "nearest_and_most_shifted_atoms": {"columns": "atom, x, y and z (Å from the defect's middle), Bader charge (e), and initial-state shift (eV; B 1s, C 1s and Si 2p) from its own site in the perfect crystal, or for one of the defect's own atoms from its reference", "rows": ["C1 -0.794 -1.504 -0.046 +0.05 +4.19", "B2 0.794 1.504 0.046 +1.79 +1.12", "C3 0.506 -1.166 -0.716 -1.21 +2.92", "C4 -2.121 -0.790 -0.652 -1.92 +1.35", "C5 -0.766 -1.571 1.583 -1.95 +1.25", "C6 2.195 1.935 -0.670 -2.60 +0.53", "C7 -0.614 1.924 -0.665 -2.58 +0.65", "C8 0.787 1.117 1.634 -2.60 +0.55", "C9 -0.717 -3.235 -0.718 -1.90 +1.97", "Si10 -0.731 3.760 -0.090 +2.71 +0.42", "Si11 2.317 3.763 -0.099 +2.72 +0.36", "Si12 0.784 2.879 2.405 +2.71 +0.36", "Si13 -0.742 0.217 2.327 +2.69 +0.36", "Si14 -2.207 1.064 -0.078 +2.69 +0.42", "Si15 -2.291 -2.454 2.374 +2.71 +0.31", "Si16 -3.794 -1.589 -0.088 +2.71 +0.34", "Si17 2.277 -1.642 -0.064 +2.71 +0.60", "Si18 0.714 -0.761 -2.629 +2.69 +0.59"]}, "references": {"B_Si(-1)": "One B lies on a 4-fold site of Si, with 4 C at 1.77 to 1.78 Å. The site of Si that holds B is of kind 2 of 2, which has 4 C at 1.89 to 1.90 Å in the perfect crystal."}, "primitive_cell_Å": ["3.0779 0.0000 0.0000", "-1.5390 2.6655 0.0000", "0.0000 0.0000 10.0772"], "supercell_matrix": [[0, 4, 0], [2, -1, -1], [-5, -2, 0]], "nearest_image_Å": 12.3}, "run_times": ["r²SCAN relaxation in VASP, with core levels and a triplet's single point, 2 runs (160 atoms): 277 to 2,109 s each on 16 vCPUs (AMD EPYC).", "r²SCAN relaxation of the perfect cell in VASP, with core levels and Bader charges (160 atoms): 369 s on 16 vCPUs (AMD EPYC).", "r²SCAN single point in VASP, and its Bader charges in critic2, 3 runs (160 atoms): 128 to 231 s each on 16 vCPUs (AMD EPYC).", "r²SCAN single points without a core hole and with each, in VASP, from a semilocal warm-up, 4 runs (160 atoms): 379 to 752 s each on 16 vCPUs (AMD EPYC, Intel Xeon).", "HSE06 single point without a core hole, in VASP, from a semilocal warm-up, 3 runs (160 atoms): 400 to 651 s each on 16 vCPUs (AMD EPYC).", "HSE06 single point with a core hole, in VASP, from a semilocal warm-up, 8 runs (160 atoms): 397 to 755 s each on 16 vCPUs (AMD EPYC, Intel Xeon).", "PBEsol single points without a core hole and with each, in VASP, from a semilocal warm-up, 4 runs (160 atoms): 191 to 275 s each on 16 vCPUs (AMD EPYC).", "PBEsol single point without a core hole, in VASP, from a semilocal warm-up (160 atoms): 72 s on 16 vCPUs (AMD EPYC)."]}